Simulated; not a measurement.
{"formula": "YRuIn5", "space_group": "P4/mmm", "property": "relaxed structure and formation energy", "method": {"name": "r²SCAN", "program": "dft", "known_error": "On alloys and other crystals with few anions or none in our tests, it missed measured formation enthalpies by 0.05 eV per atom and volumes by 1.5% on average. Its competing phases and elements may have used any of our builds. Put on one zero, their energies agreed within 0.13 meV per atom in nine of ten, but about one magnetic run in fifty ended in another state."}, "notes": ["A learned potential took the relaxation's first steps, and DFT finished it. No distortion of lower symmetry was looked for, except any that an order of spins or orbitals brings, so the crystal may be unstable against one.", "The hull is built from a list of measured and predicted phases of these elements, in the same method. Most of those were relaxed by a learned potential and then loosely by DFT, which in a few left the potential's cell as it was.", "In our tests the cohesive energies of 22 transition metals missed by 0.4 eV per atom on average, and a compound carries its elements' errors in proportion.", "The states at the Fermi level are averaged over about 0.1 eV.", "A label such as In1 counts that element's sites, in the structure's order.", "The formation energy is relative to hcp Y (ferromagnetic in r²SCAN, unlike the real metal; the moments lower that metal by about 40 meV per Y atom), hcp Ru and tetragonal In.", "Our list of phases has no other structure of this formula, so none was compared."], "structure": {"cell": {"a": 4.621, "c": 7.502}, "sites": [["Y", "1a", 0, 0, 0], ["Ru", "1b", 0, 0, 0.5], ["In", "1c", 0.5, 0.5, 0], ["In", "4i", 0, 0.5, 0.3035]], "relaxed_in": "r²SCAN", "before_relaxation": {"source": "a calculated one from the Alexandria database", "space_group": "P4/mmm", "cell": {"a": 4.657, "c": 7.552}, "sites": [["Y", "1a", 0, 0, 0], ["Ru", "1b", 0, 0, 0.5], ["In", "1c", 0.5, 0.5, 0], ["In", "4i", 0, 0.5, 0.3033]]}}, "values": {"formation_energy_eV_per_atom": -0.4, "energy_above_hull_meV_per_atom": 1, "cohesive_energy_eV_per_atom": 3.6, "band_gap_eV": 0.0, "states_at_fermi_level_per_eV_per_atom": 0.38, "unenhanced_sommerfeld_coefficient_mJ_per_K2_per_mol_of_atoms": 0.9, "density_g_per_cm3": 7.92, "volume_Å3_per_atom": 22.88, "magnetic_order": "none", "dimensions_of_bonding": 3, "is_polar": false, "nearest_neighbours_Å": {"Ru–In": 2.74, "In–In": 2.95, "Y–In": 3.24}, "neighbours": {"Y": "12 In (8 at 3.24 and 4 at 3.27 Å)", "Ru": "8 In at 2.74 Å [cube]", "In1": "8 In at 3.24 Å and 4 Y at 3.27 Å [cuboctahedron]", "In2": "2 Ru at 2.74 Å, 7 In (1 at 2.95, 2 at 3.24 and 4 at 3.27 Å) and 2 Y at 3.24 Å"}, "shortest_distances_of_other_pairs_Å": {"Y–Ru": 3.75}, "lowest_mixture_of_other_formulas": [{"formula": "Y2RuIn8", "space_group": "P4/mmm", "share_of_atoms": 0.786, "formation_energy_eV_per_atom": -0.451, "structure_is_from": "Alexandria"}, {"formula": "RuIn3", "space_group": "P4_2/mnm", "share_of_atoms": 0.191, "formation_energy_eV_per_atom": -0.243, "structure_is_from": "the Materials Project"}, {"formula": "Ru", "share_of_atoms": 0.024}], "energy_above_that_mixture_meV_per_atom": 1}, "notes_on_the_results": {"notes": ["The relaxed crystal is itself among the listed phases, one from Alexandria.", "No lower state came from starting with parallel or opposed spins."]}, "run_times": {"relaxation_and_ground_state": ["The learned potential PET-MAD, first guess at the structure, which DFT may not use (7 atoms): 10 s on 4 vCPUs (Intel Xeon).", "r²SCAN single point, 10 runs: from 5 s (7 atoms, 192 k-points, light settings) to 27 s (14 atoms, 96 k-points, spin-polarised, light settings) on 4 vCPUs (AMD EPYC), summing to 2.5 min.", "r²SCAN relaxation (7 atoms, 256 k-points, 5 steps): 13 s on 4 vCPUs (AMD EPYC).", "r²SCAN relaxation (7 atoms, 576 k-points, 4 steps): 8 s on 16 vCPUs (AMD EPYC).", "r²SCAN single point with band energies (7 atoms, 294 k-points, bands at 138 k-points): 14 s on 4 vCPUs (AMD EPYC).", "Together these used 15 vCPU-minutes."]}}